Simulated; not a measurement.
{"formula": "BaAu4Bi2", "space_group": "I4/mmm", "property": "band gap", "method": {"name": "HSE06, without phonons or spin–orbit coupling, but for the values that name the coupling", "program": "dft", "known_error": "In our tests HSE06 closed several narrow gaps, of up to 0.3 eV, and an optical one of 0.75 eV. A zero can also be false where the real crystal has a lower symmetry."}, "structure": {"cell": {"a": 7.445, "c": 6.289}, "sites": [["Ba", "2a", 0, 0, 0], ["Au", "8h", 0.313, 0.313, 0], ["Bi", "4d", 0, 0.5, 0.25]], "relaxed_in": "r²SCAN+rVV10", "starting_structure": "a calculated one from the Alexandria database"}, "values": {"band_gap_eV": 0.0, "band_gap_with_spin_orbit_eV": 0.0}, "ground_state": {"method": "r²SCAN+rVV10", "program": "dft", "energy_above_hull_meV_per_atom": 137, "band_gap_eV": 0.0, "band_gap_with_spin_orbit_eV": 0.0, "magnetic_order": "none"}, "notes_on_the_results": {"notes": ["When HSE06 is made self-consistent with spin–orbit coupling, there is still no gap."]}, "run_times": {"this_property": ["HSE06 single point with band energies (7 atoms, 5×5×5 k-mesh, bands at 7 k-points): 23 s on 16 vCPUs (AMD EPYC).", "r²SCAN+SOC single point with band energies (7 atoms, 192 k-points, with a search for the band edges over many further k-points): 19 s on 16 vCPUs (AMD EPYC).", "HSE06+SOC single point with band energies (7 atoms, 5×5×5 k-mesh, bands at 2 k-points): 2.5 min on 32 vCPUs (AMD EPYC).", "r²SCAN single point, 2 runs (7 atoms): 6 s (45 k-points) and 17 s (8×8×8 k-mesh) on 4 vCPUs (Intel Xeon).", "r²SCAN single point with band energies (7 atoms, 256 k-points, bands at 146 k-points): 29 s on 4 vCPUs (Intel Xeon).", "Together these used 93 vCPU-minutes."]}}